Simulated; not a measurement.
{"formula": "Rh2PtB2", "space_group": "Cc", "property": "plasma frequency and Fermi velocity", "method": {"name": "r²SCAN", "program": "The DFT code and BoltzTraP2 26.3.1", "known_error": "In our tests on 28 metals, its plasma frequencies missed the measured ones by 13% in the median and were mostly too high, most of all in the magnets Fe and FeSn, at 1.7 and 2.6 times the measured."}, "notes": ["BoltzTraP2 interpolated the bands from 11034 irreducible k-points. The sums over the Fermi surface are at 300 K, without spin–orbit coupling. The plasma frequency is Drude's, unscreened. All electrons are taken to have one mean free path λ, which isn't calculated. Correlations that make electrons heavier are left out."], "structure": {"cell": {"a": 9.365, "b": 5.36, "c": 5.515, "beta": 124.2}, "sites": [["Rh", "4a", 0, 0.0727, 0], ["Rh", "4a", 0.1765, 0.3975, 0.5004], ["Pt", "4a", 0.3547, 0.0718, 0.9989], ["B", "4a", 0.1027, 0.2477, 0.7827], ["B", "4a", 0.2468, 0.2569, 0.2184]], "relaxed_in": "r²SCAN", "starting_structure": "a calculated one from the Alexandria database"}, "values": {"plasma_frequency_eV": 3.05, "rms_fermi_velocity_1e5_m_per_s": 3.69, "resistivity_times_mean_free_path_1e-16_ohm_m2": 21.2, "lowest_plasma_frequency_eV": 2.96, "highest_plasma_frequency_eV": 3.2, "resistivity_times_mean_free_path_along_best_axis_1e-16_ohm_m2": 19.4, "resistivity_times_mean_free_path_along_worst_axis_1e-16_ohm_m2": 22.8}, "ground_state": {"method": "r²SCAN", "program": "dft", "energy_above_hull_meV_per_atom": 86, "magnetic_order": "none"}, "notes_on_the_results": {"notes": ["The plasma frequency is 3.20 eV at 19° from c, 2.99 along b and 2.96 at 19° from the normal to the bc plane, with a root mean square of 3.05. On their own k-mesh, these sums have 0.30 states per eV and atom at the Fermi level.", "The resistivity times λ is 19.4 × 10⁻¹⁶ Ω m² at 3° from c, 21.8 at 3° from the normal to the bc plane and 22.8 along b, with a harmonic mean of 21.2."]}, "run_times": {"this_property": ["r²SCAN single point with band energies, 18 runs (10 atoms, 384 k-points): from 10 s (bands at 320 k-points) to 61 s (bands at 1,379 k-points) on 16 vCPUs, summing to 8.2 min.", "BoltzTraP2, band interpolation and Boltzmann transport, 3 runs (10 atoms): from 5 s (4 bands, 184 irreducible k-points) to 13 s (5 bands, 1,305 irreducible k-points) on 4 vCPUs (Intel Xeon), summing to 25 s.", "BoltzTraP2, band interpolation and Boltzmann transport, 2 runs (10 atoms, 5 bands): 39 s (3,913 irreducible k-points) and 7.1 min (11,034 irreducible k-points) on 32 vCPUs.", "Together these used 6.3 vCPU-hours."]}}